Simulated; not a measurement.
{"formula": "Ba12Pd6Bi", "space_group": "Im-3", "property": "magnetic moments under pressure", "method": {"name": "r²SCAN, from cells of slightly less and more volume with the shape and atoms relaxed, at 0 K", "program": "dft", "known_error": "In our tests of r²SCAN on three strongly magnetic metals, the net moment's fall with pressure was within 12% of the measured one in two of them, but three times too small in YFe₂, and in 29 crystals whose d ln m/d ln V was 1 or more, another meta-GGA found no magnetic order in half, and typically differed by a factor of two in the rest."}, "notes": ["The values leave out spin–orbit coupling.", "The remaining notes are on the crystal's structure and ground state.", "r²SCAN can give a metal moments that are too large, or that the real one lacks, and can choose the wrong order."], "caution": "The crystal's structure or ground state is in some doubt; see the notes after the results.", "structure": {"cell": {"a": 11.424}, "sites": [["Ba", "24g", 0, 0.1806, 0.3108], ["Pd", "12e", 0.1204, 0, 0.5], ["Bi", "2a", 0, 0, 0]], "relaxed_in": "r²SCAN", "starting_structure": "a calculated one from the Alexandria database"}, "values": {"log_moment_slope_with_log_volume": 0.26, "hydrostatic_bulk_modulus_GPa": 18.3}, "ground_state": {"method": "r²SCAN", "program": "dft", "energy_above_hull_meV_per_atom": 38, "magnetic_order": "ferromagnetic"}, "notes_on_the_results": {"notes": ["With 2% less and more volume (steps of 0.02 in ln V), and the shape and atoms relaxed, in the same magnetic order, the pressure changes by +0.38 and −0.35 GPa, which is a bulk modulus of 18.3 GPa.", "The integral of the spin density's size, which is 0.15 μB per atom, changes by −0.59% when squeezed and by +0.44% when stretched, so d ln m/d ln V is 0.26. The net moment changes by +0.005 and −0.012 μB per formula unit.", "The remaining notes are on the crystal's structure and ground state.", "In its magnetic order, a distortion strains the crystal by up to 0.2% and shifts atoms by up to 0.03 Å, which is averaged out in the structure that is given."]}, "run_times": {"this_property": ["r²SCAN relaxation in a fixed cell, 5 runs (19 atoms, 5×5×5 k-mesh, spin-polarised): from 39 s (1 step) to 99 s (2 steps) on 16 vCPUs, summing to 5.9 min."]}}